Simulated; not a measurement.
{"formula": "BaAgZnF6", "space_group": "C2", "property": "magnetic ground state among collinear orders", "method": {"name": "r²SCAN", "program": "dft", "known_error": "On insulators without a U in our tests, it told rightly whether a magnet has a net moment or is an antiferromagnet in 124 of 135, missed measured ordered moments by 0.4 μB on average, and gave an order to 9 of 22 that really have none. Its competing phases and elements may have used one too. Put on one zero, their energies agreed within 0.13 meV per atom in nine of ten, but about one magnetic run in fifty ended in another state."}, "notes": ["The moments are spins alone, and a site's is that within a sphere whose radius is about 0.4 of its atom's shortest bond.", "A label such as F1 counts that element's sites, in the structure's order."], "caution": "Some of these results are doubtful; see the notes after them.", "structure": {"cell": {"a": 5.8, "b": 9.417, "c": 5.54, "beta": 92.41}, "sites": [["Ag", "2a", 0, 0, 0], ["Ba", "2b", 0, 0.3284, 0.5], ["Zn", "2a", 0, 0.6594, 0], ["F", "4c", 0.134, 0.827, 0.203], ["F", "4c", 0.1505, 0.5286, 0.2335], ["F", "4c", 0.197, 0.1571, 0.1901]], "relaxed_in": "r²SCAN", "starting_structure": "a calculated one from the Alexandria database"}, "values": {"magnetic_order": "ferromagnetic", "kind_of_order_is_decided_in_this_method": false, "net_moment_μB_per_formula_unit": 1.0, "magnetisation_T": 0.077, "site_moments_μB": {"Ag": 0.58, "F1": 0.1, "F3": 0.09}, "list_of_orders": [{"order": "spins opposed in 1/3 of the Ag–Ag pairs at 5.53 Å and none at 5.80 Å", "energy_meV_per_magnetic_atom": 0.0}, {"order": "parallel spins", "energy_meV_per_magnetic_atom": 0}, {"order": "spins opposed in 2/3 of the Ag–Ag pairs at 5.53 Å and all at 5.80 Å", "energy_meV_per_magnetic_atom": 0.2}, {"order": "spins opposed in 1/3 of the Ag–Ag pairs at 5.53 Å and all at 5.80 Å", "energy_meV_per_magnetic_atom": 0.2}, {"order": "spins opposed in all of the Ag–Ag pairs at 5.53 Å and none at 5.80 Å", "energy_meV_per_magnetic_atom": 0.3}]}, "ground_state": {"method": "r²SCAN", "program": "dft", "energy_above_hull_meV_per_atom": 60}, "notes_on_the_results": {"notes": ["By their coarse meshes of k-points, the list's energies can be several meV off.", "The lowest orders that were compared lie within 1 meV per magnetic atom of each other, so in this method the crystal would order only below about 10 K, if at all, unless other pairs of spins couple more strongly.", "The magnetic order is undecided, since the lowest states are too close to rank with confidence. One of them has opposed spins and no net moment, and the values are for another.", "This is the lowest state found from seven collinear starts. The list's distances and energies, per Ag, are from rougher runs with fewer k-points, on the structure relaxed from parallel spins. With the full k-points, and relaxed only where that promised a gain, the best other state lies within 0.1 meV per Ag of it. The gap depends on the order: in r²SCAN and on the same k-points, another state, with opposed spins and no net moment, has a gap that is 0.05 eV wider. The list leaves out further states, from +0.4 up.", "Without a U, the gap in r²SCAN of a compound with moments on an open d shell can be several times too narrow."]}}